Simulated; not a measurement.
{"formula": "Sr8AuSb5", "space_group": "I-4", "property": "Mössbauer parameters", "of": {"nucleus": "197Au"}, "method": {"name": "r²SCAN+rVV10", "program": "dft", "known_error": "Those of linear gold(I) were 11 to 38% too small, and those of square-planar gold(III) up to 1.9 mm/s off, most of all where the measured one is near zero."}, "notes": ["Spin–orbit coupling is left out, which can move the gradients at and beside Au and Sb. In our tests it moved some heavy elements' by next to nothing, and Bi's in Bi₂Se₃ by over half.", "The line was fitted to shifts from −1.47 to +2.45 mm/s, so one outside that range may be further off.", "The remaining notes are on the crystal's structure and ground state.", "Without spin–orbit coupling, a narrow gap in r²SCAN+rVV10 of a compound of Sb, Te, Hg or Tl can be too wide as well as too narrow.", "With spin–orbit coupling a gap in r²SCAN+rVV10 is usually too narrow, so it needn't be nearer the real one than the gap without."], "structure": {"cell": {"a": 9.911, "c": 9.913}, "sites": [["Sr", "8g", 0.0721, 0.328, 0.9507], ["Sr", "8g", 0.0756, 0.1824, 0.3136], ["Au", "2a", 0, 0, 0], ["Sb", "2c", 0, 0.5, 0.25], ["Sb", "8g", 0.1309, 0.2505, 0.6319]], "relaxed_in": "r²SCAN+rVV10", "starting_structure": "a guess, made by putting other elements into another crystal's structure, and relaxing or resizing it with learned potentials"}, "values": {"sites": {"Au": {"isomer_shift_mm_per_s": null, "quadrupole_splitting_mm_per_s": -0.35, "Vzz_1e21_V_per_m2": -3.26, "asymmetry": 0, "Vzz_axis": "along c"}}}, "ground_state": {"method": "r²SCAN+rVV10", "program": "dft", "energy_above_hull_meV_per_atom": 0, "magnetic_order": "none"}, "notes_on_the_results": {"notes": ["The parameters are for atoms at rest. Velocities are for the γ ray of 77.3 keV. The splitting has the sign of eQVzz, for the ground level's tabulated quadrupole moment Q of +547 mb (Stone, IAEA, INDC(NDS)-0833, 2021).", "At Au the isomer shift comes out as +7.70 mm/s.", "By Löwdin's projections in the DFT code, Au's d orbitals hold 9.80 electrons, and dxy + dx²−y² − (dxz + dyz)/2 − dz² is −0.01, with z along the axis of Vzz. These counts move charge from anions to cations, so they compare only between sites with like neighbours, and to about 0.03 electron. A positive imbalance makes Vzz more positive, but uneven p orbitals, which aren't counted, often outweigh it.", "The isomer shift is against a source in Pt, from the density at the nucleus by a straight line that is fitted to the measured shifts of 12 sites. It misses those by nearly a fifth of their range, so the shift isn't given as a value."]}, "run_times": {"this_property": ["r²SCAN+rVV10 single point with electric field gradients (14 atoms, 96 k-points): 38 s on 4 vCPUs (Intel Xeon).", "r²SCAN+rVV10 single point (14 atoms, 96 k-points): 18 s on 16 vCPUs (AMD EPYC).", "Together these used 7.3 vCPU-minutes."]}}